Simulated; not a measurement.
{"formula": "Sr3WO6", "space_group": "R-3", "property": "electric field gradients and quadrupole couplings", "method": {"name": "r²SCAN", "program": "dft", "known_error": "In our tests on 74 crystals, 83 quadrupole couplings of various elements lay typically 10% from the measured ones, and within 25% four times in five, though small ones can be far off."}, "notes": ["The gradients are for atoms at rest. Vzz is the tensor's principal value of largest size. A coupling is the size of eQVzz/h, for the isotope's tabulated quadrupole moment Q (Stone, IAEA, INDC(NDS)-0833, 2021). A site's number counts its element's sites in the structure's order.", "Spin–orbit coupling is left out, which can move the gradients at and beside W. In our tests it moved some heavy elements' by next to nothing, and Bi's in Bi₂Se₃ by over half.", "We haven't compared a gradient at W1 and W2 with measurement, so the known error doesn't cover it.", "The remaining notes are on the crystal's structure and ground state.", "In a wide-gap oxide of Ti, V, Nb, Ta, Mo or W, the gap in r²SCAN is typically 0 to 15% below the measured edge of absorption, by our tests."], "structure": {"cell": {"a": 9.828, "c": 11.479}, "sites": [["Sr", "18f", 0.0403, 0.2696, 0.2061], ["W", "3a", 0, 0, 0], ["W", "3b", 0, 0, 0.5], ["O", "18f", 0.0256, 0.1707, 0.9013], ["O", "18f", 0.0259, 0.1764, 0.4071]], "relaxed_in": "r²SCAN", "starting_structure": "a calculated one from the Alexandria database"}, "values": {"sites": {"Sr": {"Vzz_1e21_V_per_m2": -3.18, "asymmetry": 0.64, "isotope": "87Sr", "quadrupole_coupling_size_MHz": 23.5, "highest_NQR_line_MHz": 3.78}, "W1": {"Vzz_1e21_V_per_m2": -2.86, "asymmetry": 0.0}, "W2": {"Vzz_1e21_V_per_m2": 12.1, "asymmetry": 0.0}, "O1": {"Vzz_1e21_V_per_m2": 1.28, "asymmetry": 0.19, "Vzz_axis": "towards a neighbouring W", "isotope": "17O", "quadrupole_coupling_size_MHz": 0.793, "highest_NQR_line_MHz": 0.236}, "O2": {"Vzz_1e21_V_per_m2": 1.56, "asymmetry": 0.3, "Vzz_axis": "at 18° to its shortest bond (to W)", "isotope": "17O", "quadrupole_coupling_size_MHz": 0.968, "highest_NQR_line_MHz": 0.286}}}, "ground_state": {"method": "r²SCAN", "program": "dft", "energy_above_hull_meV_per_atom": 22, "magnetic_order": "none"}, "notes_on_the_results": {"notes": ["By Löwdin's projections, O1's p orbital along the axis of Vzz holds 1.63 electrons, and the two across it 1.67 each on average; O2's p orbital along the axis of Vzz holds 1.63 electrons, and the two across it 1.67 each on average. These counts move charge from anions to cations, so they compare only between sites with like neighbours, and to about 0.03 electron. In our tests an imbalance of under 0.2 electron followed the gradient poorly.", "The remaining notes are on the crystal's structure and ground state.", "The crystal lies 22 meV per atom above another structure of this formula, one from the Materials Project in space group P1."]}, "run_times": {"this_property": ["r²SCAN single point with electric field gradients (20 atoms, 128 k-points): 7 s on 16 vCPUs (AMD EPYC).", "r²SCAN single point (20 atoms, 128 k-points): 8 s on 16 vCPUs (AMD EPYC).", "Together these used 4.0 vCPU-minutes."]}}